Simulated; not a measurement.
{"formula": "Ti2S", "space_group": "Pnma", "property": "Bader charges", "method": {"name": "r²SCAN, with Bader's analysis of the density", "program": "our DFT code", "known_error": "In our tests on over 100 crystals, our DFT code's and VASP's mean charges of an element differed by 0.01 e in the median, and by about 0.3 e at most, in perchlorates, where our DFT code's match a calculation with all the electrons."}, "notes": ["Sites are numbered by element in the order of the structure's list, and are given only where an element's atoms differ by 0.05 e or more.", "A Bader charge is not an oxidation state: in a salt it's usually smaller, and in an alloy it also counts how the atoms share the space.", "Our own script averages the atoms' charges, and gives any maximum of the density on a bond between two like atoms of a non-metal or metalloid to those atoms.", "Electrons between the atoms, as in an electride, count as an atom's unless the density has a maximum there."], "structure": {"cell": {"a": 17.208, "b": 3.339, "c": 9.15}, "sites": [["Ti", "4c", 0.0118, 0.25, 0.1168], ["Ti", "4c", 0.1109, 0.25, 0.8406], ["Ti", "4c", 0.1587, 0.25, 0.5345], ["Ti", "4c", 0.267, 0.25, 0.2575], ["Ti", "4c", 0.3508, 0.25, 0.5861], ["Ti", "4c", 0.4695, 0.25, 0.8846], ["S", "4c", 0.1259, 0.25, 0.28], ["S", "4c", 0.2388, 0.25, 0.9713], ["S", "4c", 0.424, 0.25, 0.1567]], "relaxed_in": "r²SCAN", "starting_structure": "a guess, made by putting other elements into another crystal's structure, and relaxing or resizing it with learned potentials"}, "values": {"mean_charges_e": {"Ti": 0.86, "S": -1.71}, "charges_of_unlike_sites_e": {"Ti1": 0.58, "Ti2": 0.5, "Ti3": 1.13, "Ti4": 0.94, "Ti5": 0.9, "Ti6": 1.09, "S1": -1.62, "S2": -1.65, "S3": -1.87}, "mean_basin_volumes_Å3": {"Ti": 12.3, "S": 19.1}}, "ground_state": {"method": "r²SCAN", "program": "our DFT code", "energy_above_hull_meV_per_atom": 15, "magnetic_order": "none"}, "notes_on_the_results": {"notes": ["The remaining notes are on the crystal's structure and ground state.", "The crystal lies 15 meV per atom above another structure of this formula, a measured one (COD 2310457) in space group Pnnm."]}, "run_times": {"this_property": ["Our DFT code, r²SCAN single point with Bader charges (36 atoms, 176 k-points): 98 s on 16 vCPUs (Intel Xeon)."]}}